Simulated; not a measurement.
{"formula": "Cu2HgGeS4", "space_group": "I-42m", "property": "point defect", "of": {"defect": "Al on Ge's site"}, "method": {"name": "r²SCAN supercell at one k-point, searched from several starting structures in PBEsol, corrected for its size, and set against HSE06's band edges", "program": "VASP 6.6.1, with our DFT code for the band edges and the permittivity, and pydefect 0.10.1 for the correction", "known_error": "Twenty-four acceptors' levels were 0.26 eV from measured ones on average, and mostly too deep; formation energies were 0.5 eV off for Schottky and Frenkel pairs, nearly all in halides, and a like calculation of neutral oxygen vacancies was 0.8 eV off."}, "notes": ["Only the nearest neighbours are listed, so longer bonds may be left out.", "The remaining notes are on the crystal's structure and ground state.", "The ground state's two gaps alone don't show whether spin–orbit coupling has inverted the bands.", "r²SCAN puts Cu's and Ag's filled d levels too high, so such a compound's gap is typically 0.6 to 1.1 eV too narrow, and can close."], "caution": "Some of these results are doubtful; see the notes after them.", "values": {"host_band_gap_eV": 1.08, "stable_charges": [0, -1], "transition_levels": [{"charges": "0/-1", "above_valence_band_eV": 0.04, "below_conduction_band_eV": 1.05, "kind": "shallow acceptor"}], "formation_energy_with_fermi_level_at_valence_band_top_eV": {"0": 0.96, "-1": 0.99}, "formation_energy_with_fermi_level_in_mid_gap_eV": 0.45, "growth_for_these_energies": {"favours_the_defect": "most", "chemical_potentials_from_elements_at_0_K_eV": {"Al": -2.51, "Ge": -0.27}, "in_equilibrium_with": ["solid HgS from the Materials Project", "solid Cu₅Ge₂S₇ (structure by analogy)", "solid CuAlS₂ from the Materials Project"]}}, "structure": {"cell": {"a": 5.507, "c": 10.492}, "sites": [["Cu", "4d", 0, 0.5, 0.25], ["Hg", "2a", 0, 0, 0], ["Ge", "2b", 0, 0, 0.5], ["S", "8i", 0.2251, 0.2251, 0.365]], "relaxed_in": "r²SCAN", "starting_structure": "a measured one from the Crystallography Open Database"}, "ground_state": {"method": "r²SCAN", "program": "our DFT code", "energy_above_hull_meV_per_atom": 0, "magnetic_order": "none"}, "notes_on_the_results": {"notes": ["Charges from +1 to −1 were calculated, in a supercell of 48 atoms whose images lie 10.2 Å apart. There, at one mean-value k-point, away from Γ, VASP relaxed seven defect structures with PBEsol, and then, with r²SCAN, the best at each charge that the defect held. A relaxation stops, often at its first step in the second functional, once it is predicted to gain under 4 meV more in the first or 8 meV in the second, and that gain is counted. One that runs out of steps may have up to 50 meV left. The size correction (after Kumagai and Oba) uses a static permittivity of 12.3 to 15.0 by axis, from our DFT code's perturbation theory with r²SCAN. That functional gives this crystal a direct gap of only 0.31 eV, so the permittivity is a rough one, from a coarse k-mesh that avoids the points of high symmetry.", "Aligned by the mean electrostatic potential, HSE06's valence-band top lies 0.62 eV below r²SCAN's, and its conduction-band bottom 0.14 eV above r²SCAN's, whose gap is 0.33 eV with the supercell's settings. These values leave out spin–orbit coupling, which narrows the ground state's gap by 0.03 eV. Unless it is said below, a deep level stays put while those edges move, so its depth changes by that edge's shift.", "The level (0/−1) is shallow: no deeper state of its hole was found by a search that began in PBEsol, and a hydrogen-like model with a calculated band mass of 0.52 free-electron masses binds it by roughly 0.036 eV.", "At a charge of −1, it has 4 S at 2.24 Å, where Ge had 4 S at 2.25 Å.", "With the Fermi level at the valence-band top, the formation energy is 2.07 eV at a charge of +1. By these runs that charge is never stable, and in a larger cell the defect may not keep it.", "With the Fermi level less than 0.09 eV below the conduction-band bottom its energy is below zero, so it would form until it had pushed the Fermi level back."]}, "run_times": {"this_property": ["Our DFT code, HSE06 single point with band energies (8 atoms, 5×5×5 k-mesh, bands at 2 k-points): 45 s on 16 vCPUs (AMD EPYC).", "Our DFT code, r²SCAN single point with band energies (8 atoms, 147 k-points, bands at 4 k-points): 6 s on 4 vCPUs (AMD EPYC).", "Our DFT code, r²SCAN DFPT permittivity and Born charges with their ground state (8 atoms, 75 k-points): 5.3 min on 4 vCPUs (AMD EPYC).", "Our DFT code, r²SCAN DFPT Γ-point phonons with their ground state (8 atoms, 75 k-points): 6.4 min on 16 vCPUs (AMD EPYC).", "pydefect, finite-size charge corrections, 6 runs: 2 s each on 4 vCPUs (Intel Xeon), summing to 12 s.", "Its runs, timed or not, include those on the perfect crystal, and any on an element, but not those behind its hull of competing phases."]}}